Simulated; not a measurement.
{"formula": "CoSn3", "space_group": "P2_1/m", "property": "Mössbauer parameters", "of": {"nucleus": "119Sn"}, "method": {"name": "r²SCAN", "program": "dft", "known_error": "In our tests its isomer shifts missed 27 measured ones by 0.12 mm/s on average, and its splittings were typically a quarter off, and too large for tin(II)."}, "notes": ["The parameters are for atoms at rest. Velocities are for the γ ray of 23.87 keV. The splitting has the sign of eQVzz, for the excited level's tabulated quadrupole moment Q of −132 mb (Stone, IAEA, INDC(NDS)-0833, 2021). A site's number counts its element's sites in the structure's order.", "The hyperfine field rests on the calculated magnetic order, leaves out its orbital and dipolar parts, and isn't given as a value. At Sb in Pd₂MnSb it was 15% too large (Phys. Rev. C 13, OSTI 7362589).", "The isomer shift is against CaSnO₃ or SnO₂, from the density at the nucleus by a straight line that is fitted to the measured shifts of 27 sites. How well it ranks similar crystals hasn't been tested.", "Spin–orbit coupling is left out, which can move the gradients at and beside Sn. In our tests it moved some heavy elements' by next to nothing, and Bi's in Bi₂Se₃ by over half.", "The gradients are those of the magnetic state, whose order, uneven filling of the orbitals or slight distortion can give a site a gradient or an asymmetry that the structure's symmetry forbids.", "The remaining notes are on the crystal's structure and ground state.", "r²SCAN puts the magnetic metals Cr, Fe and Co too low in energy beside many of their compounds, so one that has been made can seem unstable, most of all where that element is among its competing phases. r²SCAN puts grey tin, the reference for Sn, about 0.1 eV per atom too far below white tin, the metal (against the real difference in Mehl et al., arXiv:2010.07168). So a metal's formation energy can be about 0.1 eV too high for each Sn atom, as our fit to measured intermetallics also finds, with a wide scatter. That changes its energy above the hull only where elemental Sn is a competing phase.", "r²SCAN can give a metal moments that are too large, or that the real one lacks, and can choose the wrong order."], "values": {"sites": {"Sn1": {"isomer_shift_mm_per_s": 2.22, "quadrupole_splitting_mm_per_s": 0.53, "Vzz_1e21_V_per_m2": -6.35, "asymmetry": 0.29, "Vzz_axis": "at 13° to its shortest bond (to Co)", "contact_hyperfine_field_T": null}, "Sn2": {"isomer_shift_mm_per_s": 2.09, "quadrupole_splitting_mm_per_s": 1.45, "Vzz_1e21_V_per_m2": -17.2, "asymmetry": 0.33, "Vzz_axis": "along a (towards a neighbouring Co)", "contact_hyperfine_field_T": null}, "Sn3": {"isomer_shift_mm_per_s": 2.11, "quadrupole_splitting_mm_per_s": -0.85, "Vzz_1e21_V_per_m2": 10.0, "asymmetry": 0.42, "Vzz_axis": "at 84° to its shortest bond (to Co)", "contact_hyperfine_field_T": null}}, "mean_isomer_shift_mm_per_s": 2.14}, "structure": {"cell": {"a": 5.253, "b": 4.52, "c": 7.422, "beta": 91.69}, "sites": [["Co", "2e", 0.151, 0.25, 0.0954], ["Sn", "2e", 0.3409, 0.25, 0.4365], ["Sn", "2e", 0.6573, 0.25, 0.0824], ["Sn", "2e", 0.9912, 0.25, 0.7415]], "relaxed_in": "r²SCAN", "starting_structure": "a calculated one from the Alexandria database"}, "ground_state": {"method": "r²SCAN", "program": "dft", "energy_above_hull_meV_per_atom": 139, "magnetic_order": "ferromagnetic"}, "notes_on_the_results": {"notes": ["At Sn1 the calculation gives a contact hyperfine field of +27.9 T, counted as positive along the crystal's net spin moment.", "At Sn2 the calculation gives a contact hyperfine field of +24.3 T, counted as positive along the crystal's net spin moment.", "At Sn3 the calculation gives a contact hyperfine field of +31.0 T, counted as positive along the crystal's net spin moment.", "By Löwdin's projections, Sn1's valence shell holds 1.46 s and 2.58 p electrons, of which the p orbital along the axis of Vzz holds 0.90 electrons, and the two across it 0.84 each on average; Sn2's valence shell holds 1.47 s and 2.63 p electrons, of which the p orbital along the axis of Vzz holds 0.99 electrons, and the two across it 0.82 each on average; Sn3's valence shell holds 1.47 s and 2.63 p electrons, of which the p orbital along the axis of Vzz holds 0.82 electrons, and the two across it 0.91 each on average. These counts move charge from anions to cations, so they compare only between sites with like neighbours, and to about 0.03 electron. In our tests an imbalance of under 0.2 electron followed the gradient poorly. In a few test crystals an s electron was worth about +3.6 mm/s of shift, and a p electron −0.4.", "The remaining notes are on the crystal's structure and ground state.", "Another structure of this formula, one from the Materials Project in space group I4_1/acd, lies 48 meV per atom below the crystal."]}, "run_times": {"this_property": ["r²SCAN single point with electric field gradients, 2 runs (8 atoms, spin-polarised): 73 s (1,008 k-points) and 2.4 min (2,288 k-points) on 16 vCPUs (AMD EPYC).", "r²SCAN single point (8 atoms, 576 k-points, spin-polarised): 60 s on 16 vCPUs (AMD EPYC).", "Together these used 74 vCPU-minutes."]}}